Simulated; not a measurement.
{"formula": "KTaS5", "space_group": "P2_1/c", "property": "point defect", "of": {"defect": "Ta vacancy", "site": ["Ta", "4e", 0.0362, 0.0659, 0.7444]}, "method": {"name": "HSE06 supercell at one k-point, with the atoms held where r²SCAN left them after a search in PBEsol, and corrected for its size", "program": "VASP 6.6.1, with our DFT code for the band gap and the permittivities, and pydefect 0.10.1 for the correction"}, "notes": ["The remaining notes are on the crystal's structure and ground state.", "The gap in r²SCAN is typically 20 to 30% too narrow, by our tests."], "caution": "Some of these results are doubtful; see the notes after them.", "structure": {"cell": {"a": 15.388, "b": 6.466, "c": 15.615, "beta": 120.47}, "sites": [["K", "4e", 0.1493, 0.1392, 0.0852], ["K", "4e", 0.3496, 0.6371, 0.9323], ["Ta", "4e", 0.0362, 0.0659, 0.7444], ["Ta", "4e", 0.4649, 0.5815, 0.7084], ["S", "4e", 0.0402, 0.6508, 0.3775], ["S", "4e", 0.0572, 0.5966, 0.1094], ["S", "4e", 0.1112, 0.7308, 0.7378], ["S", "4e", 0.1237, 0.1622, 0.3751], ["S", "4e", 0.2046, 0.2167, 0.8128], ["S", "4e", 0.297, 0.7385, 0.6056], ["S", "4e", 0.3754, 0.6464, 0.2496], ["S", "4e", 0.3885, 0.2471, 0.6263], ["S", "4e", 0.4453, 0.083, 0.0538], ["S", "4e", 0.4594, 0.1342, 0.3372]], "relaxed_in": "r²SCAN", "starting_structure": "a measured one from the Crystallography Open Database"}, "values": {"stable_charges": null, "transition_levels": null}, "ground_state": {"method": "r²SCAN", "program": "our DFT code", "energy_above_hull_meV_per_atom": 0, "magnetic_order": "none"}, "notes_on_the_results": {"notes": ["Charges from +3 to −1 were calculated, in a supercell of 112 atoms whose images lie 12.9 Å apart. There, at one mean-value k-point, away from Γ, VASP relaxed 14 defect structures with PBEsol, and then, with r²SCAN, the best at each charge that the defect held. A relaxation stops, often at its first step in the second functional, once it is predicted to gain under 4 meV more in the first or 8 meV in the second, and that gain is counted. One that runs out of steps may have up to 50 meV left. The size correction (after Kumagai and Oba) uses a static permittivity taken as 6.7 to 13.0 by axis. In our DFT code's perturbation theory with r²SCAN a polar vibration is too near zero in frequency to fix the permittivity, and that vibration is taken as real and very soft. Of two sites it is on the one that is lowest at a charge of +1, by 0.81 eV in PBEsol. Its other charges were started only there, and on another site its levels may differ.", "VASP then ran HSE06 on five of the defect's structures and on the perfect cell, with the atoms held. Those are the states that were stable in r²SCAN or might become so, and the hybrid hasn't tested any other charge. The valence-band top is the perfect cell's highest level, moved by r²SCAN's step from its k-point to the true top, and the gap of 2.4 eV is HSE06's by our DFT code. These values leave out spin–orbit coupling, which hardly changes the ground state's gap.", "Its levels in HSE06 aren't settled, since not every run finished soundly.", "Counting from the valence-band top, the study from r²SCAN's energies, in the same gap, has (+1/0) at 0.64 eV; (0/−1) at 2.18 eV.", "These further numbers aren't settled. By HSE06's own states, at +2, +1, 0 and −1, (+1/0) lies 0.63 eV above the valence-band top, and (0/−1) lies 0.11 eV below the conduction-band bottom."], "on_the_method": {"known_error": "This sort of defect wasn't checked systematically, but donors' levels deeper than 0.1 eV were 0.3 eV from measured ones on average, and anion vacancies' 0.5 eV."}}, "run_times": {"this_property": ["Our DFT code, r²SCAN single point (56 atoms, 12 k-points): 2.0 min on 16 vCPUs (Intel Xeon).", "Our DFT code, HSE06 single point with band energies (56 atoms, 9 k-points, bands at 3 k-points): 20 min on 32 vCPUs (Intel Xeon).", "Our DFT code, r²SCAN single point with band energies (56 atoms, 20 k-points, bands at 4 k-points): 38 s on 16 vCPUs (Intel Xeon).", "Our DFT code, r²SCAN DFPT Γ-point phonons, permittivity and Born charges with their ground state (56 atoms, 15 k-points, further k-points of its own for the field's response): 9.4 min on 16 vCPUs (Intel Xeon).", "pydefect, finite-size charge corrections, 19 runs: 2 to 3 s each on 4 vCPUs, summing to 49 s.", "Its runs, timed or not, include those on the perfect crystal, and the semilocal search for the defect's structures."]}}